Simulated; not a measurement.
{"molecule": "In(hfac)", "what": "The cross section and rate for the ionisation of (hexafluoroacetylacetonato)indium by electrons, with its polarisability, in the gas", "formula": "C5HF6InO2", "ligands": {"hfac": "hexafluoroacetylacetonato"}, "about": "Each species is calculated as one molecule in vacuum, in its lowest form found. Molecules are chosen to fill series, and some have never been made.", "series": ["The ions of M(hfac), in the gas", "The ions of InX, in the gas", "The ions of InMeₙ(hfac), in the gas"], "method": {"structure": "The lowest form found of the neutral, a singlet, from starts that the learned potential OrbMol-v2 proposed. It was relaxed in ωB97X-D3(BJ), in PySCF.", "cross_section": "The binary-encounter-Bethe (BEB) model of Kim and Rudd (Phys. Rev. A 50, 3954), a formula with no fitted constant, on the binding and kinetic energies of Hartree–Fock orbitals from PySCF 2.15.1. Those are in def2-TZVP. The level with the largest share (99%) of the orbital that ωB97X-D3(BJ)'s ion lacks is moved to ωB97M-V's vertical ionisation energy, as is any that lies above that, and the others keep Hartree–Fock's energies, which are often too deep. The rates depend strongly on those levels, so they're rougher than the peak. It's the total over all the ions that a collision gives, but leaves out excitation followed by autoionisation. Orbitals of like energies are listed together. Atoms beyond Ne have that basis uncontracted, and SBKJC core potentials, after Huo and Kim (Chem. Phys. Lett. 319, 576). Ionisation from those cores is left out.", "on_G₀W₀'s_levels": "The same sum, on ωB97X-D3(BJ)'s orbitals in that basis, with their binding energies from PySCF's G₀W₀ (density-fitted, by analytic continuation), and with no level moved. Each estimates a band of the photoelectron spectrum, without spin–orbit coupling, though beyond about 20 eV a real band often breaks up into satellites. Levels that DFT puts deeper than 40 eV only keep DFT's energies, and are marked so. A level's make-up is Löwdin's, in the free atoms' orbitals.", "dipole_and_polarisability": "ωB97M-V without its VV10 term, in PySCF, with all electrons in x2c-TZVPPall and diffuse functions. The polarisability is the electronic part alone, from the dipole in small static fields."}, "checks_against_measurements": ["On 13 measured peak cross sections of main-group molecules (etchants, CO2 and halides of Si, Ga, Ge and Sn), BEB on Hartree–Fock's levels is off by a mean of 1.54 Å² (20.6%), and it misses the limits that were set beforehand (20% in values, 50% in their differences, and 85% of those with the right sign). Its mean signed error is -9.8%, and its largest is 3.71 Å². Its differences between related molecules are 38% off, and 10 of the 11 that are clearly not zero have the right sign. On those 13, BEB on G₀W₀'s levels is off by 22.7%, and misses the limits too. On 7 more (alcohols, oxides of nitrogen and C2H2), which are too few to judge, the two are off by 12.5% and 20.6%, or 16.1% and 19.5% with a rough value for SiMe4.", "The rates, and the cross sections away from the peak, aren't checked.", "On 240 measured photoelectron bands up to 20 eV, of 50 small closed-shell molecules with no metal (matched in order), G₀W₀ is off by a mean of 0.24 eV (1.6%) and at most 1.0 eV, which passes the limit of 3% that was set beforehand. On 58 measured first bands of closed shells, many with heavy atoms, G₀W₀ is off by a mean of 0.15 eV (1.3%) and at most 0.5 eV, which passes the limit of 3% that was set beforehand. Radicals' aren't checked.", "On 16 measured polarisabilities (of hydrides, halides, three metallocenes and OsO4), ωB97M-V is off by a mean of 0.31 Å³ (3.6%), which passes the limit of 6% that was set beforehand, as do its trends. It had no case like this one, so this counts as unchecked."], "vertical_ionisation_energy_eV": {"ωB97M-V": 9.61, "PBE0-D3(BJ)": 9.47, "r²SCAN-D4": 9.35, "B2GP-PLYP-D3(BJ)": 9.75}, "Hartree–Fock_orbitals_[binding_eV,kinetic_eV,electrons]": [[9.4, 23.2, 2, "moved to the ionisation energy"], [10.4, 39.7, 2, "moved to the ionisation energy"], [12.8, 67.7, 2], [14.4, 59.6, 2], [15.5, 54.4, 2], [16.7, 48.1, 2], [16.7, 57.8, 2], [17.1, 70.5, 2], [18.2, 91.7, 6], [18.5, 74.4, 4], [18.5, 89.7, 4], [18.9, 70.8, 2], [19.7, 82.6, 8], [21.0, 59.5, 2], [21.3, 66.3, 2], [22.8, 75.0, 8], [23.8, 60.5, 2], [24.8, 68.0, 2], [27.1, 70.2, 2], [27.9, 103.4, 2], [28.0, 122.3, 8], [28.6, 81.7, 2], [30.1, 50.3, 2], [38.8, 70.8, 4], [44.9, 105.1, 8], [47.4, 91.2, 4], [97.5, 89.5, 6], [144.9, 59.8, 2], [308.7, 436.0, 6], [313.7, 436.5, 4], [560.3, 794.4, 4], [717.1, 1013.4, 12]], "BEB_cross_section_Å²": {"10 eV": 0.115, "12 eV": 0.734, "15 eV": 1.69, "20 eV": 3.72, "30 eV": 8.89, "50 eV": 15.1, "70 eV": 17.7, "100 eV": 18.8, "200 eV": 17.0, "500 eV": 11.1, "1000 eV": 7.08}, "its_peak": {"eV": 107, "Å²": 18.8}, "BEB_rate_coefficient_for_Maxwellian_electrons_m³_per_s": {"kT = 2 eV": {"value": 3.3e-16, "with_the_methods'_highest_and_lowest_ionisation_energies": [3.1e-16, 3.9e-16]}, "kT = 3 eV": {"value": 2.5e-15, "with_the_methods'_highest_and_lowest_ionisation_energies": [2.3e-15, 2.7e-15]}, "kT = 5 eV": {"value": 1.6e-14, "with_the_methods'_highest_and_lowest_ionisation_energies": [1.5e-14, 1.7e-14]}, "kT = 10 eV": {"value": 9.2e-14, "with_the_methods'_highest_and_lowest_ionisation_energies": [9e-14, 9.5e-14]}}, "on_G₀W₀'s_levels": {"G₀W₀_levels_[binding_eV,kinetic_eV,electrons,make-up]": [[9.8, 31.1, 2, "68% In 5s"], [9.8, 44.6, 2, "56% C 2p, 39% O 2p"], [10.8, 70.2, 2, "66% O 2p"], [12.4, 59.7, 2, "57% O 2p"], [13.8, 62.1, 2, "59% O 2p, 22% C 2p"], [14.8, 73.7, 4, "52% F 2p, 22% C 2p"], [15.1, 76.2, 2, "62% F 2p, 21% O 2p"], [15.4, 96.0, 4, "99% F 2p"], [15.9, 68.5, 2, "55% F 2p, 25% C 2p"], [16.0, 87.9, 6, "89% F 2p"], [16.5, 68.5, 2, "61% F 2p"], [16.9, 66.8, 2, "43% O 2p, 22% F 2p"], [16.9, 70.0, 2, "64% F 2p"], [17.0, 81.0, 6, "87% F 2p"], [18.3, 55.5, 2, "39% O 2p"], [18.5, 62.8, 2, "38% C 2p, 37% F 2p"], [20.4, 76.2, 8, "72% F 2p"], [21.0, 60.2, 2, "43% F 2p, 39% C 2p"], [22.0, 70.7, 2, "46% F 2p, 26% C 2p"], [23.8, 73.4, 2, "36% F 2p, 22% C 2s"], [24.5, 106.8, 2, "69% In 4d"], [24.8, 120.5, 8, "99% In 4d"], [24.9, 77.3, 2, "26% In 4d, 21% C 2p"], [25.6, 51.3, 2, "47% C 2s, 31% C 2p"], [32.6, 71.5, 4, "56% O 2s"], [38.3, 105.4, 8, "82% F 2s"], [41.0, 89.4, 4, "68% F 2s, 21% C 2s"], [85.3, 89.8, 6, "100% In 4p", "DFT's"], [128.4, 60.5, 2, "100% In 4s", "DFT's"], [282.2, 435.4, 6, "99% C 1s", "DFT's"], [286.8, 435.9, 4, "100% C 1s", "DFT's"], [523.8, 793.8, 4, "100% O 1s", "DFT's"], [675.1, 1012.8, 12, "100% F 1s", "DFT's"]], "BEB_cross_section_Å²": {"10 eV": 0.0464, "12 eV": 0.641, "15 eV": 1.76, "20 eV": 4.92, "30 eV": 11.4, "50 eV": 18.5, "70 eV": 21.3, "100 eV": 22.3, "200 eV": 19.9, "500 eV": 12.9, "1000 eV": 8.19}, "its_peak": {"eV": 102, "Å²": 22.3}, "BEB_rate_coefficient_for_Maxwellian_electrons_m³_per_s": {"kT = 2 eV": 3.3e-16, "kT = 3 eV": 2.7e-15, "kT = 5 eV": 1.9e-14, "kT = 10 eV": 1.1e-13}, "agreement": "Its first level, at 9.79 eV, is 2% above ωB97M-V's vertical ionisation energy. Its peak is 19% above that on Hartree–Fock's levels, and its rate at kT = 3 eV is 11% above theirs."}, "in_ωB97M-V": {"dipole_moment_D": 2.17, "mean_polarisability_Å³": 17.2}, "atoms_in_ωB97X-D3(BJ)_Å": "In 0.000 0.000 0.000; F 3.125 -3.288 -3.407; C 2.358 -2.190 -3.310; F 3.104 -1.134 -3.667; F 1.353 -2.310 -4.192; C 1.787 -1.977 -1.885; O 1.105 -0.929 -1.775; C 2.073 -2.936 -0.904; C 1.596 -2.818 0.409; C 1.961 -3.927 1.428; F 0.842 -4.468 1.935; F 2.688 -4.917 0.886; F 2.668 -3.402 2.441; O 0.890 -1.904 0.902; H 2.682 -3.796 -1.168", "run_times": ["ωB97X-D3(BJ) relaxations of a neutral species, with its vibrations, and its single points in four functionals and with spin–orbit coupling, and its ions at that structure, its Hartree–Fock orbitals and its dipole in small fields, in PySCF (15 atoms): 1,464 s on 16 vCPUs (AMD EPYC).", "ωB97X-D3(BJ) single points of a neutral and its cation, with the neutral's Hartree–Fock orbitals and G0W0 levels, in PySCF (15 atoms): 527 s on 16 vCPUs (AMD EPYC)."]}